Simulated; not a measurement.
{"formula": "Ca5V3O12Cl", "space_group": "P6_3/m", "property": "band gap", "method": {"name": "HSE06, without phonons or spin–orbit coupling, but for the values that name the coupling", "program": "dft"}, "notes": ["HSE06's band edges were sought on its k-mesh, at points where the ground state's bands lie at or near their edges, and where its own levels pointed to a narrower gap. So a place that symmetry doesn't fix is usually taken from those bands, and is only rough.", "Coordinates of k are in the reciprocal axes of the conventional cell."], "structure": {"cell": {"a": 10.186, "c": 6.669}, "sites": [["Ca", "4f", "1/3", "2/3", 0.0043], ["Ca", "6h", 0.2689, 0.0354, 0.25], ["V", "6h", 0.416, 0.3847, 0.25], ["O", "6h", 0.1551, 0.6392, 0.25], ["O", "6h", 0.5314, 0.1432, 0.25], ["O", "12i", 0.0856, 0.3513, 0.5484], ["Cl", "2b", 0, 0, 0]], "relaxed_in": "r²SCAN", "starting_structure": "a calculated one from the Materials Project"}, "values": {"band_gap_eV": 5.39, "gap_type": "indirect", "valence_top_at": "M", "conduction_bottom_at": "near k = (0, 0, 0.33)", "least_direct_gap_eV": 5.42, "least_direct_gap_at": "Γ", "band_gap_with_spin_orbit_eV": 5.39}, "ground_state": {"method": "r²SCAN", "program": "dft", "energy_above_hull_meV_per_atom": 0, "band_gap_eV": 4.24, "magnetic_order": "none"}, "notes_on_the_results": {"notes": ["Spin–orbit coupling doesn't change the gap in r²SCAN on this structure, and so is taken not to change HSE06's."], "on_the_method": {"known_error": "In our tests on 35 oxides of early transition metals to which it gave over 4 eV, HSE06's gap was always wider than the measured one, mostly an edge of absorption, by 1.0 eV on average."}}, "run_times": {"this_property": ["HSE06 single point with band energies (42 atoms, 12 k-points, bands at 5 k-points): 49 s on 16 vCPUs (AMD EPYC).", "r²SCAN+SOC single point with band energies (42 atoms, 36 k-points, with a search for the band edges over many further k-points): 45 s on 16 vCPUs (AMD EPYC).", "Together these used 25 vCPU-minutes.", "Of these, the runs added for a study of the band edges with spin–orbit coupling (methods run: r²SCAN+SOC) used 12 vCPU-minutes.", "A calculation may also rest on runs that weren't added for it."]}}